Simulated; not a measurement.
{"reaction": "CrO2(OEt)2 → CrO2(OEt) + OEt", "what": "Loss of OEt from diethoxodioxochromium as a radical, in the gas", "ligands": {"OEt": "ethoxo"}, "about": "Each species is calculated as one uncharged molecule in vacuum, in its lowest form found, whatever its form in a real solid, liquid or vapour. Molecules are chosen to fill series, and some have never been made.", "series": ["Loss of OEt from MO2(OEt)2 as a radical, in the gas", "Loss of X from CrO2X2 as a radical, in the gas"], "method": {"program": "The DFT code, in Gaussian basis sets, with all electrons and scalar relativity (X2C).", "structures": "Shapes, conformers and spins were searched with the learned potential OrbMol-v2. The lowest few of each spin were then relaxed in PBE0-D3(BJ), which also gave the harmonic vibrations. That used x2c-TZVPPall on C and H, and the energies' basis on other atoms.", "energies": "Single points on those structures, each with a search for lower electronic states, in x2c-TZVPPall (quadruple zeta from K on) with added diffuse functions, and with no counterpoise correction. Open shells are unrestricted, and so is a singlet where that lowers it. Each species has the spin that is lowest in ωB97M-V, which is the main method. ωB97M(2) is a double hybrid. Its second-order term can fail badly for a partly filled d shell, above all in the first row.", "CCSD(T)": "On restricted Hartree–Fock orbitals, in x2c-TZVPPall, plus MP2's change on going to x2c-QZVPPall with added diffuse functions. Hf to Hg instead have cc-pwCVTZ-PP and cc-pwCVQZ-PP, with core potentials. The valence is correlated, with any shells just under it, and the rest is frozen. It isn't extrapolated to a complete basis.", "thermal_terms": "An ideal gas at 1 bar, of rigid rotors with PBE0-D3(BJ)'s unscaled harmonic vibrations. The entropy of modes under about 100 cm⁻¹ is damped by Grimme's formula. Only one conformer counts, so entropies and free energies of floppy molecules are rough. All the methods share these terms, and the spin–orbit shift.", "charges_and_bond_orders": "Intrinsic charges and spin populations come from the DFT code's own form of intrinsic atomic orbitals, and bond orders are Wiberg–Mayer indices in similar orbitals.", "spin_orbit_coupling": "Only degenerate radicals' first-order lowering is counted, from their PBE0 orbitals, or for a free atom from the DFT code's built-in PBE atom."}, "check_against_measurements": "This reaction counts as unchecked, as the check had too few cases like it. On 30 measured transition metals' bond enthalpies (nearly all to F, Cl or methyl, and none of them to Zr or Hf), ωB97M-V is off by a mean of 18 kJ/mol (4.8%), and passes the marks that were set beforehand.", "check_of_the_search": "Of 139 random reactions that were searched again, with 2.5 times the effort and other random starts, 0 of 263 species and 2 of 32 saddles came out over 4 kJ/mol lower. The largest fall in a barrier was 41 kJ/mol (13%). The reaction enthalpies moved by a mean of 0.1 kJ/mol (0.04%). That leaves out 1 whose repeat hadn't ended.", "doubts": ["Some of these results are doubtful; see the notes after them."], "products_less_reactants": {"enthalpy_at_298_K_kJ_per_mol": {"ωB97M-V": 270.7, "PBE0-D3(BJ)": 277.8, "r²SCAN-D4": 324.6, "ωB97M(2)": 349.8, "CCSD(T)": 315.2}, "agreement": "The 5 values agree on its sign. They span 79 kJ/mol, or 29% of ωB97M-V's.", "its_parts_kJ_per_mol": {"ωB97M-V electronic energy": 287.3, "spin–orbit shift": 0.0, "PBE0-D3(BJ) zero-point energy": -20.8, "heating to 298 K": 4.2}, "PBE0-D3(BJ)_entropy_at_298_K_J_per_mol_K": 213, "ωB97M-V_Gibbs_energy_at_1_bar_kJ_per_mol": {"298 K": 207, "500 K": 163, "700 K": 120}, "D3(BJ)_dispersion's_part_of_PBE0's_value_kJ_per_mol": 13.9}, "the_broken_bond_in_PBE0-D3(BJ)": {"ligand": "OEt", "distances_Å": {"Cr–O": 1.728}, "bond_order": 0.88, "relaxed_force_constant_N_per_m": 428, "ligand's_intrinsic_charge_e": -0.27, "ligand's_Bader_charge_e": -0.4, "electronic_energy_to_part_the_unrelaxed_fragments_kJ_per_mol": 333, "their_relaxation_afterwards_kJ_per_mol": {"the rest": -31, "the ligand": -7}}, "ceilings_on_the_rate": {"method": "A rough ceiling, as no path was searched: the equilibrium constant, times the rate at which the two products would rejoin if every collision of hard spheres 5 Å across did so, and at most kT/h. A barrier to rejoining, a change of spin or the need to line up makes the real rate lower, perhaps by powers of ten. It's the forward rate alone, in the high-pressure limit, so a small molecule at a reactor's pressure can be far slower, and a surface far faster. The rates aren't checked against measurements, and an error of 10 kJ/mol changes one 8-fold at 300 °C. The methods share their entropies, whose error can be tenfold too, and isn't in the spread.", "200 °C": {"log10_of_the_rate_per_s": {"ωB97M-V": -8.9, "PBE0-D3(BJ)": -9.6, "r²SCAN-D4": -14.8, "ωB97M(2)": -17.6, "CCSD(T)": -13.8}, "spread_across_methods_in_powers_of_ten": 8.7, "in_ωB97M-V": {"set_by": "the products' parting", "ΔH_kJ_per_mol": 270, "log10_of_the_prefactor_of_exp(−ΔH/RT)_per_s": 21.0}}, "300 °C": {"log10_of_the_rate_per_s": {"ωB97M-V": -3.7, "PBE0-D3(BJ)": -4.3, "r²SCAN-D4": -8.6, "ωB97M(2)": -10.9, "CCSD(T)": -7.7}, "spread_across_methods_in_powers_of_ten": 7.2, "in_ωB97M-V": {"set_by": "the products' parting", "ΔH_kJ_per_mol": 270, "log10_of_the_prefactor_of_exp(−ΔH/RT)_per_s": 20.9}}, "400 °C": {"log10_of_the_rate_per_s": {"ωB97M-V": 0.0, "PBE0-D3(BJ)": -0.6, "r²SCAN-D4": -4.2, "ωB97M(2)": -6.2, "CCSD(T)": -3.5}, "spread_across_methods_in_powers_of_ten": 6.1, "in_ωB97M-V": {"set_by": "the products' parting", "ΔH_kJ_per_mol": 269, "log10_of_the_prefactor_of_exp(−ΔH/RT)_per_s": 20.8}}}, "species": [{"species": "CrO2(OEt)2", "name": "diethoxodioxochromium", "formula": "C4H10CrO4", "spin": "singlet", "starts_relaxed": {"by the learned potential": 36, "by DFT, until clearly higher": 3}, "in_PBE0-D3(BJ)": {"bonds_to_the_centre": [{"ligand": "O", "count": 2, "distances_Å": {"Cr–O": 1.553}, "bond_order": 1.8, "relaxed_force_constant_N_per_m": 857, "ligand's_intrinsic_charge_e": -0.48}, {"ligand": "OEt", "count": 2, "distances_Å": {"Cr–O": 1.728}, "bond_order": 0.88, "relaxed_force_constant_N_per_m": 428, "ligand's_intrinsic_charge_e": -0.27}], "angles_degrees": {"O–Cr–O": [108, 109, 110, 112]}, "centre's_charge_e": {"intrinsic": 1.5, "Bader": 2.19}, "dipole_moment_D": 3.63, "highest_filled_level_eV": -8.47, "orbital_gap_eV": 5.32, "zero_point_energy_kJ_per_mol": 391.0, "entropy_at_298_K_J_per_mol_K": 438, "strongest_harmonic_infrared_bands_[cm⁻¹,km/mol]": [[704, 143], [1086, 230], [1099, 163], [1114, 157], [1126, 282]], "atoms_Å": "Cr 0.000 0.000 0.000; O -0.809 1.107 0.729; O -0.211 0.031 -1.538; C 1.018 -3.287 -0.074; C -0.398 -2.760 -0.097; O -0.514 -1.534 0.607; H 1.364 -3.422 0.952; H 1.059 -4.253 -0.581; H 1.700 -2.604 -0.583; H -1.080 -3.457 0.397; H -0.743 -2.613 -1.125; C 2.204 -0.302 2.629; C 2.213 0.738 1.533; O 1.683 0.228 0.320; H 2.661 0.110 3.530; H 2.770 -1.185 2.328; H 1.185 -0.609 2.872; H 3.235 1.055 1.306; H 1.637 1.621 1.828"}}, {"species": "CrO2(OEt)", "name": "ethoxodioxochromium", "formula": "C2H5CrO3", "spin": "doublet", "⟨S²⟩_in_ωB97M-V": 0.781, "starts_relaxed": {"by the learned potential": 32, "by DFT, until clearly higher": 3}, "in_PBE0-D3(BJ)": {"bonds_to_the_centre": [{"ligand": "O", "count": 2, "distances_Å": {"Cr–O": 1.565}, "bond_order": 1.8, "relaxed_force_constant_N_per_m": 804, "ligand's_intrinsic_charge_e": -0.56}, {"ligand": "OEt", "count": 1, "distances_Å": {"Cr–O": 1.725}, "bond_order": 0.9, "relaxed_force_constant_N_per_m": 439, "ligand's_intrinsic_charge_e": -0.31}], "angles_degrees": {"O–Cr–O": [117, 120, 123]}, "centre's_charge_e": {"intrinsic": 1.42, "Bader": 1.97}, "centre's_intrinsic_spin_population": 1.27, "dipole_moment_D": 4.13, "highest_filled_level_eV": -8.26, "orbital_gap_eV": 4.63, "zero_point_energy_kJ_per_mol": 201.0, "entropy_at_298_K_J_per_mol_K": 372, "strongest_harmonic_infrared_bands_[cm⁻¹,km/mol]": [[1062, 112], [1077, 251], [1112, 37], [1151, 288], [3136, 34]], "atoms_Å": "Cr 0.000 0.000 0.000; O -1.308 -0.717 -0.474; O 0.036 1.562 -0.094; C 0.890 -3.234 0.226; C 1.925 -2.178 0.518; O 1.429 -0.862 0.437; H 0.479 -3.115 -0.778; H 1.342 -4.225 0.297; H 0.064 -3.183 0.938; H 2.764 -2.243 -0.183; H 2.338 -2.296 1.525"}}, {"species": "OEt", "name": "ethoxyl radical", "formula": "C2H5O", "smiles": "CC[O]", "spin": "doublet", "⟨S²⟩_in_ωB97M-V": 0.754}], "notes_on_the_results": {"doubts": ["ωB97M-V's reaction energy is 44 kJ/mol below CCSD(T)'s 332 (both electronic), so the main value is unsure."]}, "run_times": ["search over shapes, conformers and spins, with the learned potential OrbMol-v2, 3 runs (8 to 19 atoms): 22 to 119 s each on 4 vCPUs (AMD EPYC).", "PBE0-D3(BJ) relaxations and vibrations, in the DFT code (19 atoms): 637 s on 8 vCPUs (AMD EPYC).", "single points in four functionals, with PBE0's charges and bond orders, in the DFT code (19 atoms): 188 s on 8 vCPUs (AMD EPYC).", "PBE0-D3(BJ) relaxations and vibrations, in the DFT code, 2 runs (8 to 11 atoms): 45 to 703 s each on 4 vCPUs (AMD EPYC).", "single points in four functionals, with PBE0's charges and bond orders, in the DFT code, 2 runs (8 to 11 atoms): 31 to 181 s each on 4 vCPUs (AMD EPYC).", "CCSD(T) in a triple-zeta basis, and MP2 in a quadruple-zeta one, in the DFT code, 2 runs (11 to 19 atoms): 1,226 to 1,603 s each on 16 vCPUs (AMD EPYC).", "CCSD(T) in a triple-zeta basis, and MP2 in a quadruple-zeta one, in the DFT code (8 atoms): 27 s on 8 vCPUs (AMD EPYC).", "PBE0-D3(BJ) single points of the two unrelaxed fragments, in the DFT code (11 atoms): 20 s on 4 vCPUs (AMD EPYC)."]}